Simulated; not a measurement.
{"formula": "La3CuSnSe7", "space_group": "P6_3", "property": "point defect", "of": {"defect": "Mg on La's site"}, "method": {"name": "HSE06 supercell at one k-point, with the atoms held where r²SCAN+rVV10 left them after a search in PBEsol, and corrected for its size", "program": "VASP 6.6.1, with our DFT code for the band gap and the permittivities, and pydefect 0.10.1 for the correction", "known_error": "Only two deep acceptors' levels were checked, which were 0.06 and 0.13 eV deeper than measured; it binds localised holes less deeply than our study in r²SCAN, by up to 2 eV in the widest gaps."}, "notes": ["Charges from +1 to −1 were calculated, in a supercell of 48 atoms whose images lie 10.7 Å apart. There, at one mean-value k-point, away from Γ, VASP relaxed ten defect structures with PBEsol, and then, with r²SCAN+rVV10, the best at each charge that the defect held. A relaxation stops, often at its first step in the second functional, once it is predicted to gain under 4 meV more in the first or 8 meV in the second, and that gain is counted. One that runs out of steps may have up to 50 meV left. The size correction (after Kumagai and Oba) uses a static permittivity of 15.6 to 19.4 by axis.", "This Mg has no valence electron left to give once the defect's charge is −1, so at +1 the further holes are on the host's atoms. Only the nearest neighbours are listed, so longer bonds may be left out.", "The remaining notes are on the crystal's structure and ground state.", "r²SCAN+rVV10 puts Cu's and Ag's filled d levels too high, so such a compound's gap is typically 0.6 to 1.1 eV too narrow, and can close."], "caution": "Some of these results are doubtful; see the notes after them.", "values": {"host_band_gap_eV": 2.18, "stable_charges": [1, 0, -1], "further_charges_may_be_stable": true, "transition_levels": [{"charges": "+1/0", "above_valence_band_eV": 0.09, "below_conduction_band_eV": 2.09}, {"charges": "0/-1", "above_valence_band_eV": 0.31, "below_conduction_band_eV": 1.87}]}, "structure": {"cell": {"a": 10.719, "c": 6.313}, "sites": [["La", "6c", 0.1372, 0.3561, 0], ["Cu", "2a", 0, 0, 0.4624], ["Sn", "2b", "1/3", "2/3", 0.5805], ["Se", "2b", "1/3", "2/3", 0.1865], ["Se", "6c", 0.0858, 0.5702, 0.7452], ["Se", "6c", 0.099, 0.2532, 0.475]], "relaxed_in": "r²SCAN+rVV10", "starting_structure": "a calculated one from the Materials Project"}, "ground_state": {"method": "r²SCAN+rVV10", "program": "our DFT code", "energy_above_hull_meV_per_atom": 0, "magnetic_order": "none"}, "notes_on_the_results": {"notes": ["VASP then ran HSE06 on four of the defect's structures and on the perfect cell, with the atoms held. Those are the states that were stable in r²SCAN or might become so, and the hybrid hasn't tested any other charge. The valence-band top is the perfect cell's highest level, moved by r²SCAN's step from its k-point to the true top, and the gap of 2.2 eV is HSE06's by our DFT code. These values leave out spin–orbit coupling, which narrows the ground state's gap by 0.08 eV.", "As the Fermi level rises through the gap, the defect's charge goes from +1 to 0, then −1. (+1/0) lies 0.09 eV above the valence-band top and 2.09 eV below the conduction-band bottom. (0/−1) lies 0.31 eV above the valence-band top and 1.87 eV below the conduction-band bottom.", "Counting from the valence-band top, the study from r²SCAN+rVV10's energies, in the same gap, has (0/−1) at 0.48 eV. That study's energy at a charge of 0 isn't plain r²SCAN's, whose self-interaction tends to spread a carrier. The trapped hole's energy is taken from its orbital, as calculated in the same structure without that carrier.", "At a charge of −1, it has 5 Se at 2.73 to 2.81 Å and 1 Cu at 3.15 Å, where La had 8 Se at 2.96 to 3.45 Å and 1 Cu at 3.34 Å (of which 3 Se are now 3.63 to 3.96 Å away), and lies 0.8 Å off the site. At a charge of 0, with one unpaired electron and 55% of the atoms' spin on one Cu and one Se, it has 5 Se at 2.65 to 2.81 Å and 1 Cu at 3.53 Å, where La had 8 Se at 2.96 to 3.45 Å and 1 Cu at 3.34 Å (of which 3 Se are now 3.64 to 4.20 Å away), and lies 0.8 Å off the site. At a charge of +1, it has 6 Se at 2.67 to 3.12 Å, where La had 8 Se at 2.96 to 3.45 Å and 1 Cu at 3.34 Å (of which 1 Cu is now 3.57 Å away and 2 Se are now 3.36 to 3.99 Å away), and lies 0.7 Å off the site, and one Se atom has moved 0.9 Å towards the defect's site, and two Se have formed a bond of 2.48 Å.", "With self-interaction taken out, the study in r²SCAN traps a hole 0.48 eV from the valence-band top, at a charge of 0. Methods can differ by half an eV or more on such a carrier, even on one structure.", "No starting structure put a second hole into the first one's distortion, so a state with two may lie lower than any here, which would deepen its level or add one.", "The charge 0 is stable by only 0.11 eV, which is within this method's error, so it may not be stable at all. The level (+1/0) lies so near the valence-band top that the charge +1 may not be stable."]}, "run_times": {"this_property": ["Our DFT code, r²SCAN single point, 2 runs (24 atoms): 25 s (36 k-points) and 38 s (96 k-points) on 4 vCPUs (Intel Xeon 6975P-C).", "Our DFT code, r²SCAN single point with band energies, 3 runs (24 atoms): from 46 s (45 k-points, bands at 4 k-points) to 82 s (36 k-points, bands at 38 k-points) on 4 vCPUs (AMD EPYC), summing to 3.1 min.", "Our DFT code, HSE06 single point with band energies (24 atoms, 36 k-points, bands at 3 k-points): 8.8 min on 32 vCPUs (AMD EPYC).", "Our DFT code, r²SCAN DFPT Γ-point phonons, permittivity and Born charges with their ground state (24 atoms, 45 k-points, further k-points of its own for the field's response): 54 min on 4 vCPUs (AMD EPYC 7R43).", "pydefect, finite-size charge corrections, 22 runs: 2 to 4 s each on 4 vCPUs (AMD EPYC), summing to 62 s.", "Its runs, timed or not, include those on the perfect crystal, and the semilocal search for the defect's structures."]}}